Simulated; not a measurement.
{"fragment": "SiBrI3", "formula": "SiBrI3", "face": "hexagonal MoSi₂(10-11)", "about": "Part of a network of reactions for the thermal atomic layer deposition of MoSi2 on itself. The slab was cut from the crystal at rev-vdW-DF2's lattice (a = 4.612, c = 6.600 Å), and is 6.8 Å thick, with its lowest 45% of atoms held and Si outermost. In rev-vdW-DF2 it had the lowest surface energy, by only 0.7%, of 24 endings of 6 low-index faces that aren't polar, each in its smallest cell, at chemical potentials midway between those of the film's equilibria with its two neighbouring solids. In rev-vdW-DF2's tests of this slab with Cl, CO and an adatom, a finer k-mesh than the energies' moved an energy of adsorption by up to 0.02 eV (1.5%), a wider cell (where the site was the same) by 0.02 eV (1.3%), and more held layers by 0.03 eV (2.0%), where the percentages are of those energies' mean size. The solid MoSi2 of a cycle's reactions is the usual form, against which this one's static energy is +0.028 eV an atom in rev-vdW-DF2. The film is taken to be this form of the crystal, though it may grow in another, or be amorphous.", "method": "Plane-wave PAW DFT. rev-vdW-DF2 made the structures and vibrations, from starts that learned potentials proposed, and r²SCAN+rVV10, optB88-vdW and RPBE are single points on those structures. optB88-vdW is close kin to rev-vdW-DF2, so their agreement shows little, and RPBE has no dispersion, so it binds large fragments too weakly. A star marks what is adsorbed. Each fragment is alone in its cell on a clean face, where a film that grows is crowded and rough. Energies are electronic, with no zero-point energy unless they say so. The slab is Mo18Si42, with its lowest 27 atoms held, in a cell of 1.07 nm² by 25 Å, with a dipole correction. Its k-mesh is 2×2 shifted for structures and 3×3 for energies, which are extrapolated from a Gaussian smearing of 0.2 eV. Each energy had a search for lower electronic states. rev-vdW-DF2's also tested for a magnet, and the other methods have spin only where it found one. Free molecules and solids were relaxed in rev-vdW-DF2 too, in cells and meshes of their own, and each method has one cutoff for them and the slab. Atoms count as bonded within 1.22 times the sum of their covalent radii plus 0.1 Å, and hollows of different stacking aren't told apart. Wavenumbers are with the slab held still, so by the reduced mass the stretch of a bond to one of its atoms is too low, by up to about half where that atom is much the lighter.", "search": "The learned potential PET-MAD relaxed 112 starts, which were made by bringing the free molecule down onto the face, so a form that lies behind a barrier isn't among them. It then tried 96 changes to the lowest. Another learned potential relaxed 144 more starts. DFT relaxed 5 of the proposed structures.", "known_errors": ["Against 9 binding energies of H, O and small molecules on Ru, Rh and Ir, derived from measurements, the mean absolute error was 0.33 eV (29% of the mean size) in rev-vdW-DF2, 0.49 (43%) in r²SCAN+rVV10, 0.33 (29%) in optB88-vdW and 0.29 (25%) in RPBE. In rev-vdW-DF2, all of them were too strong. RPBE's error is mostly that of NH₃ and two alkanes, which it binds too weakly or not at all. In rev-vdW-DF2, 7 differences between them of over 0.2 eV (0.61 on average) were 25% off, and 100% had the right sign. So rev-vdW-DF2 missed our pass mark (0.2 eV and 25%, with differences under 50% off and 85% right in sign). Trends between faces are barely tested. No measured case had a halogen, a precursor or a large ligand, or was on Mo or a compound.", "A random 75 early fragments were searched again, about three times as hard and from another seed. In rev-vdW-DF2 that found a state over 0.1 eV lower (3% of a mean formation energy) in 6 of them, by at most 0.8 eV. The larger ones among them had had about 50 to 65 starts on PET-MAD, where later ones have 112."], "adsorption_energy_eV": {"reaction": "SiBrI3(g) → SiBrI3*", "rev-vdW-DF2": -0.73, "r²SCAN+rVV10": -0.73, "optB88-vdW": -0.86, "RPBE": 0.32, "range": "1.18 eV, 179% of their mean size (0.13 eV without RPBE)", "signs": "differ, but only by RPBE's"}, "formation_energy_eV": {"reaction": "HBr(g) + SiH4(g) + 3 HI(g) → SiBrI3* + 4 H2(g)", "rev-vdW-DF2": -3.47, "r²SCAN+rVV10": -3.57, "optB88-vdW": -3.68, "RPBE": -2.07, "range": "1.61 eV, 50% of their mean size (0.21 eV without RPBE)", "signs": "agree"}, "desorption": {"about": "Whole, by detailed balance with an ideal gas, assuming that every collision sticks with no barrier, on 15 sites a nm². It may react sooner. The adsorbate's atoms vibrate harmonically on a rigid slab, with imaginary modes and those under 50 cm⁻¹ raised to that, which understates the entropy of what is loosely bound.", "°C": [200, 300, 400], "rev-vdW-DF2_zero_point_change_on_adsorbing_eV": 0.02, "free_energy_of_adsorption_at_10_Pa_eV": {"rev-vdW-DF2": [0.65, 0.92, 1.19], "r²SCAN+rVV10": [0.65, 0.92, 1.19], "optB88-vdW": [0.52, 0.79, 1.06]}, "log10_rate_constant_per_s": {"rev-vdW-DF2": [10.5, 11.6, 12.4], "r²SCAN+rVV10": [10.5, 11.6, 12.4], "optB88-vdW": [9.1, 10.5, 11.4], "range": [1.4, 1.1, 1.0]}, "unbound_at_this_structure_or_too_weakly_bound_for_a_rate_in": ["RPBE"]}, "in_rev-vdW-DF2": {"bonded": "no bond to the slab", "bonds_to_the_slab_Å": "none, and the nearest contact is 3.45 Å", "own_bonds_Å": {"Br1–Si2": 2.22, "Si2–I3": 2.44, "Si2–I4": 2.47, "Si2–I5": 2.46}, "bader_charge_e": 0.01, "bader_charges_e": {"Br1": -0.61, "Si2": 1.82, "I3": -0.41, "I4": -0.39, "I5": -0.4}, "work_function_eV": {"clean": 5.07, "with_it": 4.87}, "largest_move_of_a_slab_atom_Å": 0.01, "wavenumbers_cm-1": "11 11 15 20 24 25 60 61 92 94 95 167 365 384 438", "poses_and_their_eV_above_it_on_the_structures_mesh": [["no bond to the slab", 0.0], ["no bond to the slab", 0.06]], "structure_Å": "Br1 0.00 0.00 5.95; Si2 -0.41 0.30 3.78; I3 -2.19 1.95 3.49; I4 1.66 1.12 2.71; I5 -1.05 -1.85 2.76"}, "run_times": ["a search for a fragment's poses with the learned potential PET-MAD (65 atoms): 462 s on 16 vCPUs (Intel Xeon).", "relaxations with a learned potential, and not DFT (65 atoms): 18 s on one shared H100.", "rev-vdW-DF2 relaxation of a slab, 6 runs (60 to 65 atoms): 35 to 799 s each on 16 vCPUs (AMD EPYC, Intel Xeon).", "rev-vdW-DF2 single point on a slab, with a search for lower electronic states, 3 runs (60 to 65 atoms): 21 to 247 s each on 16 vCPUs (AMD EPYC, Intel Xeon).", "r²SCAN+rVV10 single point on a slab, with a search for lower electronic states, 2 runs (60 to 65 atoms): 94 to 131 s each on 16 vCPUs (Intel Xeon).", "optB88-vdW single point on a slab, with a search for lower electronic states, 2 runs (60 to 65 atoms): 36 to 38 s each on 16 vCPUs (Intel Xeon).", "RPBE single point on a slab, with a search for lower electronic states, 2 runs (60 to 65 atoms): 20 to 33 s each on 16 vCPUs (AMD EPYC, Intel Xeon).", "rev-vdW-DF2 force constants of an adsorbate by finite differences in the DFT code (65 atoms): 326 s on 16 vCPUs (Intel Xeon)."]}